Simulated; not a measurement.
{"formula": "Cs2RbIrO4", "space_group": "I-4m2", "property": "electric field gradients and quadrupole couplings", "method": {"name": "r²SCAN", "program": "dft", "known_error": "These runs use the DFT code's usual PAW data, as the ground state did."}, "notes": ["The gradients are for atoms at rest. Vzz is the tensor's principal value of largest size. A coupling is the size of eQVzz/h, for the isotope's tabulated quadrupole moment Q (Stone, IAEA, INDC(NDS)-0833, 2021). A site's number counts its element's sites in the structure's order.", "Spin–orbit coupling is left out, which can move the gradients at and beside Ir. In our tests it moved some heavy elements' by next to nothing, and Bi's in Bi₂Se₃ by over half.", "The gradients are those of the magnetic state, whose order, uneven filling of the orbitals or slight distortion can give a site a gradient or an asymmetry that the structure's symmetry forbids. Where it makes a site's atoms differ, the largest is given. An NQR line leaves out the hyperfine field of that order, which would split it.", "The gradient at Ir depends on how its open d shell is filled, which spin–orbit coupling, left out here, can change. In our tests on four salts of Fe with nearly degenerate d orbitals, the splittings were mostly 1.6 to 3 times too large.", "The remaining notes are on the crystal's structure and ground state.", "The magnetic orders were compared without spin–orbit coupling, which is strong on Ir, and can change which is lowest.", "r²SCAN can choose the wrong magnetic order, or give one to a crystal that really has none."], "caution": "The crystal's structure or ground state is in some doubt; see the notes after the results.", "values": {"sites": {"Cs1": {"Vzz_1e21_V_per_m2": 2.54, "asymmetry": 0.0, "isotope": "133Cs", "quadrupole_coupling_size_MHz": 0.211, "highest_NQR_line_MHz": 0.045}, "Cs2": {"Vzz_1e21_V_per_m2": 13.0, "asymmetry": 0.0, "isotope": "133Cs", "quadrupole_coupling_size_MHz": 1.08, "highest_NQR_line_MHz": 0.231}, "Rb": {"Vzz_1e21_V_per_m2": 0.73, "asymmetry": 0.01, "isotope": "87Rb", "quadrupole_coupling_size_MHz": 2.36, "highest_NQR_line_MHz": 1.18}, "Ir": {"Vzz_1e21_V_per_m2": 26.8, "asymmetry": 0.0, "Vzz_axis": "along c", "isotope": "191Ir", "quadrupole_coupling_size_MHz": 528, "highest_NQR_line_MHz": 264}, "O": {"Vzz_1e21_V_per_m2": -2.38, "asymmetry": 0.24, "isotope": "17O", "quadrupole_coupling_size_MHz": 1.47, "highest_NQR_line_MHz": 0.437}}}, "structure": {"cell": {"a": 6.779, "c": 7.638}, "sites": [["Cs", "2a", 0, 0, 0], ["Cs", "2c", 0, 0.5, 0.25], ["Rb", "2b", 0, 0, 0.5], ["Ir", "2d", 0, 0.5, 0.75], ["O", "8h", 0.3067, 0.8067, 0.25]], "relaxed_in": "r²SCAN", "starting_structure": "a calculated one from the Alexandria database"}, "ground_state": {"method": "r²SCAN", "program": "dft", "energy_above_hull_meV_per_atom": 12, "magnetic_order": "antiferromagnetic"}, "notes_on_the_results": {"notes": ["By Löwdin's projections in the DFT code, Ir's d orbitals hold 6.82 electrons, and dxy + dx²−y² − (dxz + dyz)/2 − dz² is −1.12, with z along the axis of Vzz. These counts move charge from anions to cations, so they compare only between sites with like neighbours, and to about 0.03 electron. A positive imbalance makes Vzz more positive, but uneven p orbitals, which aren't counted, often outweigh it.", "The gradient at Ir is less sure than the known error says.", "The remaining notes are on the crystal's structure and ground state.", "Without a U, the gap in r²SCAN of a compound with moments on an open d shell can be several times too narrow."]}, "run_times": {"this_property": ["r²SCAN single point with electric field gradients (16 atoms, 108 k-points, spin-polarised): 66 s on 4 vCPUs (Intel Xeon).", "r²SCAN single point (16 atoms, 108 k-points, spin-polarised): 50 s on 16 vCPUs (Intel Xeon).", "Together these used 18 vCPU-minutes."]}}